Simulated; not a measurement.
{"formula": "Ag5GaAl6", "space_group": "C2/m", "property": "plasma frequency and Fermi velocity", "method": {"name": "r²SCAN", "program": "The DFT code and BoltzTraP2 26.3.1", "known_error": "In our tests on 28 metals, its plasma frequencies missed the measured ones by 13% in the median and were mostly too high, most of all in the magnets Fe and FeSn, at 1.7 and 2.6 times the measured."}, "notes": ["BoltzTraP2 interpolated the bands from 13481 irreducible k-points. The sums over the Fermi surface are at 300 K, without spin–orbit coupling. The plasma frequency is Drude's, unscreened. All electrons are taken to have one mean free path λ, which isn't calculated. Correlations that make electrons heavier are left out."], "structure": {"cell": {"a": 5.137, "b": 8.825, "c": 8.923, "beta": 101.29}, "sites": [["Ag", "2a", 0, 0, 0], ["Ag", "4g", 0, 0.3332, 0], ["Ag", "4h", 0, 0.1668, 0.5], ["Ga", "2d", 0, 0.5, 0.5], ["Al", "4i", 0.2459, 0, 0.7503], ["Al", "8j", 0.2487, 0.1678, 0.2497]], "relaxed_in": "r²SCAN", "starting_structure": "a calculated one from the Alexandria database"}, "values": {"plasma_frequency_eV": 6.55, "rms_fermi_velocity_1e5_m_per_s": 9.6, "resistivity_times_mean_free_path_1e-16_ohm_m2": 11.7, "lowest_plasma_frequency_eV": 5.59, "highest_plasma_frequency_eV": 7.07, "resistivity_times_mean_free_path_along_best_axis_1e-16_ohm_m2": 10.2, "resistivity_times_mean_free_path_along_worst_axis_1e-16_ohm_m2": 15.8}, "ground_state": {"method": "r²SCAN", "program": "dft", "energy_above_hull_meV_per_atom": 42, "magnetic_order": "none"}, "notes_on_the_results": {"notes": ["The plasma frequency is 7.07 eV at 2° from a, 6.89 along b and 5.59 at 2° from the normal to the ab plane, with a root mean square of 6.55. On their own k-mesh, these sums have 0.29 states per eV and atom at the Fermi level.", "The resistivity times λ is 10.2 × 10⁻¹⁶ Ω m² at 3° from a, 10.6 along b and 15.8 at 3° from the normal to the ab plane, with a harmonic mean of 11.7."]}, "run_times": {"this_property": ["r²SCAN single point with band energies, 28 runs (12 atoms, 288 k-points): from 14 s (bands at 115 k-points) to 44 s (bands at 1,123 k-points) on 16 vCPUs (AMD EPYC), summing to 12 min.", "BoltzTraP2, band interpolation and Boltzmann transport, 4 runs (12 atoms): from 11 s (7 bands, 115 irreducible k-points) to 36 s (8 bands, 2,288 irreducible k-points) on 4 vCPUs (AMD EPYC), summing to 77 s.", "BoltzTraP2, band interpolation and Boltzmann transport, 2 runs (12 atoms, 8 bands): 1.9 min (6,314 irreducible k-points) and 10 min (13,481 irreducible k-points) on 32 vCPUs (AMD EPYC).", "Together these used 9.9 vCPU-hours."]}}